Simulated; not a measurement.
{"formula": "MnIrGa", "space_group": "Pnma", "property": "Mössbauer parameters", "of": {"nucleus": "193Ir"}, "method": {"name": "r²SCAN", "program": "dft", "known_error": "These runs use the DFT code's usual PAW data, as the ground state did."}, "notes": ["The hyperfine field rests on the calculated magnetic order, leaves out its orbital and dipolar parts, which can be as large, and isn't given as a value. It has hardly been tested at this nucleus, and may be several times off.", "Spin–orbit coupling is left out, which can move the gradients at and beside Ir. In our tests it moved some heavy elements' by next to nothing, and Bi's in Bi₂Se₃ by over half.", "The gradients are those of the magnetic state, whose order, uneven filling of the orbitals or slight distortion can give a site a gradient or an asymmetry that the structure's symmetry forbids.", "Where the asymmetry is near 1, the signs and Vzz's axis say little.", "A range runs over a site's atoms, which the magnetic state makes differ.", "The remaining notes are on the crystal's structure and ground state.", "A non-collinear magnetic order, of which none was calculated, may be lower.", "r²SCAN can give a metal moments that are too large, or that the real one lacks, and can choose the wrong order.", "r²SCAN's large moments on Mn made several metals' volumes over 5% too large in our tests."], "caution": "The crystal's structure or ground state is in some doubt; see the notes after the results.", "structure": {"cell": {"a": 5.356, "b": 4.078, "c": 7.764}, "sites": [["Mn", "4c", 0.0548, 0.25, 0.2415], ["Ir", "4c", 0.1839, 0.25, 0.575], ["Ga", "4c", 0.1862, 0.25, 0.9064]], "relaxed_in": "r²SCAN", "starting_structure": "a calculated one from the Open Quantum Materials Database"}, "values": {"sites": {"Ir": {"isomer_shift_mm_per_s": {"from": -0.12, "to": -0.07}, "quadrupole_splitting_mm_per_s": {"from": 1.73, "to": 1.9}, "Vzz_1e21_V_per_m2": {"from": 9.9, "to": 11.9}, "asymmetry": {"from": 0.48, "to": 0.91}, "Vzz_axis": "towards a neighbouring Ga", "contact_hyperfine_field_T": null}}}, "ground_state": {"method": "r²SCAN", "program": "dft", "energy_above_hull_meV_per_atom": 0, "magnetic_order": "antiferromagnetic"}, "notes_on_the_results": {"notes": ["The parameters are for atoms at rest. Velocities are for the γ ray of 73 keV. The splitting has the sign of eQVzz, for the ground level's tabulated quadrupole moment Q of +751 mb (Stone, IAEA, INDC(NDS)-0833, 2021).", "At Ir the calculation gives a contact hyperfine field of size 39.9 to 50.5 T.", "By Löwdin's projections in the DFT code, Ir's d orbitals hold 8.19 electrons, and dxy + dx²−y² − (dxz + dyz)/2 − dz² is +0.03, with z along the axis of Vzz. These counts move charge from anions to cations, so they compare only between sites with like neighbours, and to about 0.03 electron. A positive imbalance makes Vzz more positive, but uneven p orbitals, which aren't counted, often outweigh it.", "The isomer shift is against Ir metal, from the density at the nucleus by a straight line that is fitted to the measured shifts of 7 sites. So few sites make the known error itself unsure, and five of them are complex ions, which we calculated in salts of our own choice.", "The remaining notes are on the crystal's structure and ground state.", "In its magnetic order, a distortion strains the crystal by up to 1.1% and shifts atoms by up to 0.03 Å, which is averaged out in the structure that is given."]}, "run_times": {"this_property": ["r²SCAN single point with electric field gradients (24 atoms, 528 k-points, spin-polarised): 5.3 min on 16 vCPUs (Intel Xeon).", "r²SCAN single point with electric field gradients on a coarser k-mesh as a check (24 atoms, 300 k-points, spin-polarised): 1.7 min on 16 vCPUs (Intel Xeon).", "r²SCAN single point (24 atoms, 288 k-points, spin-polarised): 65 s on 16 vCPUs (AMD EPYC).", "Together these used 2.2 vCPU-hours."]}}